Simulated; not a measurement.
{"material": "amorphous Sb₄₆Te₅₄", "family": "selector and phase-change alloys", "design": {"base": "Te", "second": "Sb", "second_percent": 46, "third": null, "third_percent": 0, "fourth": null, "fourth_percent": 0}, "nominal_atomic_percent": {"Sb": 46.0, "Te": 54.0}, "method": "A learned potential (a NEP) cooled 6 melts of about 100 atoms (starting temperature 1200 K) at 0.7 to 6.3 K/ps, under 0.3 GPa, and another, PET-MAD, annealed them. r²SCAN+rVV10 then relaxed each glass's atoms and volume at 0 K. The melts were cooled under a load, which was chosen to bring six trial glasses near their measured densities. So fast a quench leaves more disorder than a real glass has, and the composition may really crystallise or unmix. The cells were relaxed in r²SCAN+rVV10 at one k-point, without spin, first by VASP and then more tightly by our DFT code, which moved a cell's atoms by up to 1.33 Å. The density, the neighbours, the spectrum and HSE06's levels are our DFT code's, of the cells as it left them. The moduli, the formation energy and any dielectric constant are VASP's, of the cells as VASP had left them. A cell counts as relaxed if no force is over 0.15 eV/Å. A learned potential proposes how the ions follow a strain or a field, and directions in which it slides are pinned. That can leave one cell's modulus a fifth too high. The moduli are Voigt's averages, an upper bound. Neighbours are counted within 0.4 Å of the sum of their covalent radii but not across four-membered rings, and their means are over the atoms. The mean bond length averages each kind of bond's median. The formation energy is from the elements' crystals and molecules, whose runs had their own cutoff and k-meshes, with no correction. The electrons' responses are plain r²SCAN's. The spectrum is our DFT code's, of independent electrons on a 2×2×2 mesh, with the empty bands raised by HSE06's shift. Tauc's line is fitted where α is 100,000 to 400,000 per cm. The index is at 1550 nm, from that spectrum alone. The index leaves out the defects' absorption, below the Tauc gap or under 0.25 eV in r²SCAN. A nearly gapless cell's index can be a fifth from the others'. In plain r²SCAN the mean gap of the cells is 0.51 eV at Γ, but 0.29 eV on the spectrum's mesh, so a gap at Γ can overstate a cell's band gap.", "check_against_measurements": {"summary": "Against measurements on chalcogenide films and glasses, this method's mean error, and its root-mean-square error in a change, were: density 3% low and 4% (32 cases, and 1 with no value); Young's modulus 14% low and 20% (32 cases); index 7% high and 11% (18 cases); dielectric constant κ 4% high and 24% (8 cases, and 2 with no value); Tauc gap 22% low and 29% (27 cases). Over amorphous materials of all sorts, they were 1% high and 2% for 50 bond lengths, and 1% high and 13% for 53 coordination numbers. Between like materials the Tauc gap did no better than predicting no change. There were too few cases to judge dielectric constant κ. No formation energy or thermal conductivity was compared. The check didn't have our DFT code's relaxation, spectra and levels, so the errors with those are untested.", "properties": {"density": {"bar": "met", "least_change_taken_as_resolved": "10%"}, "Young's modulus": {"bar": "missed, with an error in a change of 20%, against a bar of 13% and 44% for predicting no change", "least_change_taken_as_resolved": "22%"}, "refractive index": {"bar": "missed, with an error in a change of 11%, against a bar of 3.5% and 22% for predicting no change", "least_change_taken_as_resolved": "13%"}, "mean bond length": {"bar": "missed, with an error in a change of 2.7% among films, against a bar of 2% and 22% for predicting no change", "least_change_taken_as_resolved": "4%"}, "mean coordination number": {"bar": "missed, with an error in a change of 13% (15% among films), against a bar of 10% and 69% for predicting no change", "least_change_taken_as_resolved": "17%"}}, "failed": {"Tauc gap, between like materials": "an error in a change of 29%, against a bar of 9% and 24% for predicting no change"}}, "density_g_per_cm3": {"mean": 5.879, "standard_error": 0.017, "cells": 6}, "youngs_modulus_gpa": null, "refractive_index": {"mean": 5.112, "standard_error": 0.057, "cells": 6}, "tauc_gap_ev": {"mean": 0.598, "standard_error": 0.026, "cells": 6}, "mean_coordination": {"mean": 2.7, "standard_error": 0.033, "cells": 6}, "mean_bond_length_angstrom": {"mean": 2.894, "standard_error": 0.004, "cells": 6}, "formation_energy_ev_per_atom": {"mean": 0.017, "standard_error": 0.004, "cells": 6}, "reuss_lower_bound_on_youngs_modulus_gpa": null, "neighbours": {"Sb": {"Sb": {"number": 0.775, "median_distance_angstrom": 2.919}, "Te": {"number": 2.467, "median_distance_angstrom": 2.89}}, "Te": {"Sb": {"number": 2.102, "median_distance_angstrom": 2.89}, "Te": {"number": 0.136, "median_distance_angstrom": 2.885}}}, "spectrum": {"note": "Near and below the gap it includes the defect states that so fast a quench leaves. There one cell's transition can dominate, and so coarse a mesh can exaggerate it.", "photon_energy_ev": [0.1, 0.6, 1.1, 1.6, 2.1, 2.6, 3.1, 3.6], "epsilon_2": [0.0, 3.203, 10.629, 19.08, 23.892, 23.573, 20.041, 15.79]}, "each_cells_hse06_gap_between_levels_at_gamma_ev": [0.768, 0.591, 0.571, 0.898, 0.585, 0.819], "hse06_shift_of_the_spectrum_ev": 0.24, "each_cells_refractive_index": [5.295, 5.082, 5.225, 5.013, 4.915, 5.148], "notes_on_the_results": {"why_null": "Values of youngs_modulus_gpa and reuss_lower_bound_on_youngs_modulus_gpa that aren't known to be sound are left out.", "remarks": ["4 of the 6 melts showed Bragg peaks at first, and ended amorphous only when cooled again, faster.", "Cell 1 gave no response to a field. As VASP had left it, its ε∞ was very uneven or far too large, as a level in the gap can make it, and is left out.", "Cell 2 gave no response to a field. As VASP had left it, its ε∞ was very uneven or far too large, as a level in the gap can make it, and is left out.", "Cell 3 gave no response to a field. As VASP had left it, its gap in r²SCAN is under 0.25 eV, which is too narrow for a finite field.", "Cell 4 gave no response to a field. As VASP had left it, its gap in r²SCAN is under 0.25 eV, which is too narrow for a finite field.", "HSE06's highest filled and lowest empty levels at Γ may be a defect's.", "HSE06's shift is how much further apart it puts the six levels on each side of the gap, on average, than r²SCAN does.", "Tauc's line is fitted to the cells' mean r²SCAN spectrum of independent electrons, raised by HSE06's shift, where α is 100,000 to 400,000 cm⁻¹.", "The cells that have a spectrum have a mean density of 5.879 g/cm³.", "These cells' mean spectrum absorbs at the index's wavelength (α is about 40,000 cm⁻¹), so that figure is the real part."]}, "run_times": ["melt and quench on a learned NEP in LAMMPS, and an anneal on PET-MAD-S 1.6, 6 runs (100 atoms): 1,187 to 1,518 s each on 4 vCPUs (AMD EPYC).", "r²SCAN+rVV10 relaxation in our DFT code, 6 runs (100 atoms): 64 to 255 s each on 8 vCPUs (AMD EPYC).", "r²SCAN optical spectrum and HSE06 levels in our DFT code, 6 runs (100 atoms): 132 to 226 s each on 16 vCPUs (AMD EPYC)."]}